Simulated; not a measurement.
{"formula": "RbSr(CO3)F", "space_group": "P-6m2", "property": "refractive index and optical absorption", "method": {"name": "r²SCAN by independent particles, moved to HSE06's gap, without excitons, local fields, phonons or spin–orbit coupling", "program": "dft", "known_error": "In our tests on 54 crystals with direct gaps over 1.2 eV, it missed the refractive index measured below the gap by 3% on average, while Abbe numbers were about a quarter too high, and absorption near the edge was often only half the measured."}, "notes": ["The remaining notes are on the crystal's structure and ground state.", "The gap in r²SCAN is typically 20 to 30% too narrow, by our tests."], "structure": {"cell": {"a": 5.291, "c": 4.794}, "sites": [["Rb", "1a", 0, 0, 0], ["Sr", "1d", "1/3", "2/3", 0.5], ["C", "1f", "2/3", "1/3", 0.5], ["O", "3k", 0.8073, 0.1927, 0.5], ["F", "1c", "1/3", "2/3", 0]], "relaxed_in": "r²SCAN", "starting_structure": "a measured one from the Crystallography Open Database"}, "values": {"refractive_index_at_long_wavelengths": 1.53, "electronic_permittivity": 2.34, "refractive_index_at_589_nm": 1.54, "refractive_index_at_589_nm_by_polarisation": {"across c": 1.57, "along c": 1.47}, "birefringence_at_long_wavelengths": 0.093, "birefringence_at_589_nm": 0.098, "abbe_number": 74, "onset_of_direct_absorption_at_1_per_μm_eV": 7.4, "onset_above_band_gap_eV": 1.44, "onset_of_direct_absorption_at_10_per_μm_eV": 8.65, "direct_absorption_at_589_nm_per_μm": 0, "efficiency_of_an_ideal_solar_cell_0.5_μm_thick_by_direct_absorption_percent": 0.0}, "ground_state": {"method": "r²SCAN", "program": "dft", "energy_above_hull_meV_per_atom": 0, "magnetic_order": "none"}, "notes_on_the_results": {"notes": ["Every transition is moved up by 1.19 eV, which makes the least direct gap 5.96 eV, as in HSE06. That is also its band gap.", "The transition across r²SCAN's least direct gap, at Γ, is forbidden or nearly so: its Kane energy 2|p|²/m is under 0.01 eV. The first transition at that point whose mean Kane energy is 1 eV or more lies 1.35 eV higher.", "Direct absorption that is under 1 per μm, but can still matter in a thick piece, begins at the least direct gap of 5.96 eV.", "Some polarisation reaches 1 per μm at 7.36 eV, and at 7.90 eV all of them do, a spread of 0.55 eV. By axis, it is first reached at 7.36 eV across c and 7.90 eV along c.", "Up to 13 eV, the mean ε₂, smoothed, has peaks of 5.8 at 9.1 eV, 2.0 at 10.3 eV and 1.8 at 12.2 eV.", "The onsets share the error of HSE06's gap. In our tests on crystals other than halides to which it gave 4 to 6 eV, HSE06 missed 14 measured band gaps by 0.4 eV on average, nearly always too narrow, and 28 edges of absorption by as much, either way."]}, "run_times": {"this_property": ["HSE06 single point (7 atoms, 4×4×4 k-mesh): 9 s on 16 vCPUs (AMD EPYC).", "r²SCAN single point with independent-particle optics, 2 runs (7 atoms, 162 k-points): 9 s (1 k-point for the optics, 21 empty bands) and 2.1 min (30 empty bands) on 4 vCPUs (AMD EPYC).", "Together these used 11 vCPU-minutes."]}}